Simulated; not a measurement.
{"formula": "CsBe2PuF8", "space_group": "R32", "property": "refractive index and optical absorption", "method": {"name": "r²SCAN by independent particles, moved to HSE06's gap, without excitons, local fields, phonons or spin–orbit coupling", "program": "dft", "known_error": "In our test on PbTe, whose gap spin–orbit coupling nearly closes, this method falsely made it a solar cell of 28% efficiency."}, "notes": ["Spin–orbit coupling, which is left out, splits a partly filled f shell, and may change the gap and this spectrum markedly.", "The onsets share the error of HSE06's gap. We have no test on such magnets, and in our tests on four magnetic dioxides of actinides HSE06 missed the measured gap by 0.3 eV on average.", "Coordinates of k are in the reciprocal axes of the conventional cell.", "The remaining notes are on the crystal's structure and ground state.", "A partly filled 5f shell has several states in r²SCAN, and a calculation can end in one that is up to 0.1 eV per atom above the lowest, with another gap and another ranking of the magnetic orders.", "r²SCAN puts the filled 5f levels of plutonium too high and the empty ones too low, so the real gap may be much wider than r²SCAN's, as it was by 1.5 to 2 eV in our tests of three dioxides.", "With spin–orbit coupling a gap in r²SCAN is usually too narrow, so it needn't be nearer the real one than the gap without.", "r²SCAN can choose the wrong magnetic order, or give one to a crystal that really has none."], "caution": "Some of these results are doubtful; see the notes after them.", "structure": {"cell": {"a": 5.064, "c": 26.97}, "sites": [["Cs", "3a", 0, 0, 0], ["Be", "6c", 0, 0, 0.2438], ["Pu", "3b", 0, 0, 0.5], ["F", "6c", 0, 0, 0.2986], ["F", "18f", 0.0119, 0.2923, 0.2209]], "relaxed_in": "r²SCAN", "starting_structure": "a calculated one from the Alexandria database"}, "values": {"refractive_index_at_long_wavelengths": 1.42, "electronic_permittivity": 2.01, "refractive_index_at_589_nm": 1.42, "birefringence_at_long_wavelengths": 0.002, "birefringence_at_589_nm": 0.002, "abbe_number": 92, "onset_of_direct_absorption_at_1_per_μm_eV": 3.99, "onset_above_band_gap_eV": 0.23, "onset_of_direct_absorption_at_10_per_μm_eV": 7.33, "direct_absorption_at_589_nm_per_μm": 0, "efficiency_of_an_ideal_solar_cell_0.5_μm_thick_by_direct_absorption_percent": 0.1}, "ground_state": {"method": "r²SCAN", "program": "dft", "energy_above_hull_meV_per_atom": 75, "magnetic_order": "ferromagnetic", "kind_of_order_is_decided_in_this_method": false}, "notes_on_the_results": {"notes": ["Spin–orbit coupling takes much of r²SCAN's gap, so this spectrum, which lacks it, may be far from the real one.", "Every transition is moved up by 2.78 eV, which makes the least direct gap 3.76 eV, as in HSE06. That is also its band gap.", "The transition across r²SCAN's least direct gap, at the zone-boundary point k = (0, 0.5, 1), is forbidden or nearly so: its Kane energy 2|p|²/m is under 0.01 eV. No transition at that point up to 3.0 eV higher has a mean Kane energy of 1 eV.", "Some polarisation reaches 1 per μm at 3.97 eV, and each has done so by 4.78 eV. But they don't all reach it at once until 7.30 eV. By axis, it is first reached at 3.97 eV across c and 4.78 eV along c.", "Up to 11 eV, the mean ε₂, smoothed by 0.1 eV, has peaks of 0.66 at 7.7 eV, 0.48 at 8.5 eV and 0.31 at 9.1 eV.", "The shift exceeds the gap that it corrects, so the strength of the absorption near the edge is uncertain. Where that absorption is strong, the index is uncertain too, even at long wavelengths. In a magnet one shift for all transitions is crude, and those within an ion's own shell, which colour many such crystals, are missing. With Pu, spin–orbit coupling could lower the edge by anything from almost nothing to about 1.2 eV, and no value from this spectrum is corrected for that. If p, d or f levels of Pu form a band edge, spin–orbit coupling mixes them, which can brighten a weak or forbidden transition, though not one that parity forbids, and can shrink the spread between polarisations. r²SCAN misplaces the f levels of Pu, so the transitions from or to them are unreliable.", "The remaining notes are on the crystal's structure and ground state.", "The ground state's moments on plutonium are the spins alone, without the orbital moments that spin–orbit coupling brings. The real moments on plutonium, and their order, may be quite different, or they may vanish.", "The magnetic order is undecided, since the lowest states are too close to rank with confidence."]}, "run_times": {"this_property": ["HSE06 single point with band energies, 2 runs (12 atoms, 32 k-points, bands at 2 k-points, spin-polarised): 80 s to 3.0 min each on 16 vCPUs (Intel Xeon).", "PBEsol+U single point, 2 runs (12 atoms, 16 k-points, spin-polarised): 12 to 15 s each on 4 vCPUs (Intel Xeon).", "PBEsol+U search for the lowest filling of the orbitals (12 atoms, 16 k-points, spin-polarised, light settings): 70 s on 4 vCPUs (Intel Xeon).", "r²SCAN single point with independent-particle optics, 2 runs (12 atoms, 242 k-points, spin-polarised): 2.2 min (1 k-point for the optics, 29 empty bands) and 38 min (53 empty bands, k·p interpolation between the k-points) on 4 vCPUs (Intel Xeon).", "Together these used 3.9 vCPU-hours."]}}